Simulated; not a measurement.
{"formula": "La4O4Se2S", "space_group": "Amm2", "property": "vacancy", "of": {"defect": "S vacancy", "charge": 0}, "method": {"name": "r²SCAN supercell, relaxed in a fixed cell", "program": "dft", "known_error": "In 25 pure metals the vacancy's energy was 0.3 eV from the measured one on average and up to 1.1 eV off, and five vacancies other than O's in compounds with a gap were 0.2 to 1.1 eV too low; no alloy or metallic compound was checked, and of magnetic compounds only two oxides, whose O vacancies were 0.3 and 0.9 eV too high."}, "notes": ["Only the neutral defect was calculated, though in a crystal with a gap a charged one may cost less.", "The remaining notes are on the crystal's structure and ground state.", "The gap in r²SCAN is typically 20 to 30% too narrow, by our tests."], "structure": {"cell": {"a": 8.497, "b": 4.082, "c": 13.141}, "sites": [["La", "2a", 0, 0, 0], ["La", "2b", 0.5, 0, 0.0249], ["La", "4c", 0.2326, 0, 0.6913], ["O", "2a", 0, 0, 0.5889], ["O", "2b", 0.5, 0, 0.6232], ["O", "4c", 0.2415, 0, 0.0948], ["Se", "4c", 0.3543, 0, 0.3633], ["S", "2a", 0, 0, 0.3149]], "relaxed_in": "r²SCAN", "starting_structure": "a calculated one, made by putting other elements into a structure from the Materials Project or the Crystallography Open Database and relaxing it with the learned potential PET-OMat"}, "values": {"formation_energy_with_its_atom_put_in_its_element_eV": null, "element_as": null, "change_of_net_moment_muB": null}, "ground_state": {"method": "r²SCAN", "program": "dft", "energy_above_hull_meV_per_atom": 2, "magnetic_order": "none"}, "notes_on_the_results": {"notes": ["Its energy isn't settled. Of the 45 atoms over 5.1 Å away, it moves 1 by more than the 0.5 Å that is allowed. The largest such move is Se's 1.30 Å, so the supercell may be too small for it, or the crystal unstable. In a supercell of 66 atoms that repeats every 12.2 Å, the calculation gave 0.76 eV for the vacancy, against orthorhombic S₈ (space group Fddd). A lone vacancy's energy in this crystal may be very different, so nothing here counts as a value. A learned potential (PET-OMat) gave DFT its first guess."]}, "run_times": {"this_property": ["The learned potential PET-OMat, relaxations of a supercell with a vacancy (65 atoms, 1 defect position): 44 s on 16 vCPUs (Intel Xeon).", "r²SCAN relaxation in a fixed cell, 4 runs (8 k-points): from 39 s (65 atoms, 6 steps) to 71 s (66 atoms, 11 steps) on 16 vCPUs (AMD EPYC), summing to 3.3 min.", "r²SCAN single point, 8 runs (65 atoms): from 19 s (8 k-points) to 45 s (8 k-points, spin-polarised) on 16 vCPUs (AMD EPYC), summing to 4.4 min.", "r²SCAN single point, 2 runs (11 atoms): 13 s (48 k-points) and 29 s (96 k-points) on 4 vCPUs (AMD EPYC).", "Together these used 2.3 vCPU-hours.", "Its runs, timed or not, include those on the perfect crystal, but not any shared ones behind its element's energy."]}}